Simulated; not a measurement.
{"formula": "Mn3InSb5", "space_group": "P6/mmm", "property": "magnetic ground state among collinear orders", "method": {"name": "r²SCAN", "program": "dft", "known_error": "On metals of V to Ni other than oxides and halides in our tests, it told rightly whether a magnet has a net moment or is an antiferromagnet in 82 of 96, made strong magnets' net moments 14% too large on average, and gave moments to 13 of 22 that have no magnetic order. Its competing phases and elements may have used any of our builds. Put on one zero, their energies agreed within 0.13 meV per atom in nine of ten, but about one magnetic run in fifty ended in another state."}, "notes": ["The moments are spins alone, and a site's is that within a sphere whose radius is about 0.4 of its atom's shortest bond.", "A label such as Sb1 counts that element's sites, in the structure's order.", "The values with spin–orbit coupling rest on a further run, with no atom moved and the spins started along c. All the others leave it out.", "Plain r²SCAN's moments in the antiferromagnetic metals that we tested were about right where the measured ones are large, but 1 to 2 μB too high where those are about 2 μB or less. Plain r²SCAN also gives moments, small or large, to many metals that have no magnetic order.", "r²SCAN's large moments on Mn made several metals' volumes over 5% too large in our tests."], "caution": "Some of these results are doubtful; see the notes after them.", "values": {"magnetic_order": "antiferromagnetic", "kind_of_order_is_decided_in_this_method": false, "net_moment_μB_per_formula_unit": 0.0, "site_moments_μB": {"Mn": [3.18, -3.18], "Sb1": [0.14, -0.14], "Sb2": [0.11, -0.11]}, "with_spin_orbit": {"sizes_of_spin_moments_μB": {"Mn": 3.27}}, "without_it_on_the_same_k_points": {"sizes_of_spin_moments_μB": {"Mn": 3.27}}, "list_of_orders": [{"order": "the ground state's order (spins opposed in none of the Mn–Mn pairs at 2.75 Å and all at 8.49 Å)", "energy_meV_per_magnetic_atom": -2.6}, {"order": "parallel spins", "energy_meV_per_magnetic_atom": 0}, {"order": "spins opposed in 1/3 of the Mn–Mn pairs at 2.75 Å and all at 8.49 Å", "energy_meV_per_magnetic_atom": 25}, {"order": "spins opposed in 2/3 of the Mn–Mn pairs at 2.75 Å and none at 8.49 Å", "energy_meV_per_magnetic_atom": 54}]}, "structure": {"cell": {"a": 5.459, "c": 8.533}, "sites": [["Mn", "3f", 0.5, 0, 0], ["In", "1b", 0, 0, 0.5], ["Sb", "1a", 0, 0, 0], ["Sb", "4h", "1/3", "2/3", 0.266]], "relaxed_in": "r²SCAN", "starting_structure": "a calculated one from the Open Quantum Materials Database"}, "ground_state": {"method": "r²SCAN", "program": "dft", "energy_above_hull_meV_per_atom": 208}, "notes_on_the_results": {"notes": ["By their coarse meshes of k-points, the list's energies can be several meV off.", "In a separate calculation of its elastic constants at 0 K, a strain lowered the structure's energy, so it came out mechanically unstable. These values are for it undistorted.", "The magnetic order is undecided, since the lowest states are too close to rank with confidence. One of them has a net moment of 8.7 μB per formula unit, and the values are for another. Spins are parallel out to 8.19 Å, and opposed in all of the Mn–Mn pairs at 8.53 Å and in all at 8.96 Å. The spins form alternating (001) layers, 8.5 Å apart.", "This is the lowest state found from five collinear starts. The list's distances and energies, per Mn, are from rougher runs with fewer k-points, on the structure relaxed from parallel spins. With the two compared states relaxed and with the full k-points, this state lies 3.9 meV per Mn below parallel spins. The list leaves out further states, from +107 up."]}}